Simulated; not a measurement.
{"formula": "Ca3BiP", "space_group": "Pnma", "property": "refractive index and optical absorption", "method": {"name": "r²SCAN with spin–orbit coupling, by independent particles, with the shift that would give HSE06's gap without the coupling, and without excitons, local fields or phonons", "program": "dft", "known_error": "In our tests it missed 15 measured gaps of compounds of Tl, Pb or Bi by 0.4 eV on average, mostly too low, and eight refractive indices were 4% too high."}, "notes": ["Each transition is smeared by 0.1 eV, which limits how well an onset is placed.", "The remaining notes are on the crystal's structure and ground state.", "Without spin–orbit coupling, the gap in r²SCAN+rVV10 of a compound of Pb, Bi or Po can be far wider than the real one, as it is in PbTe and Bi₂Te₃.", "With spin–orbit coupling a gap in r²SCAN+rVV10 is usually too narrow, so it needn't be nearer the real one than the gap without."], "structure": {"cell": {"a": 7.785, "b": 10.643, "c": 7.479}, "sites": [["Ca", "4c", 0.0385, 0.25, 0.0992], ["Ca", "8d", 0.1986, 0.0506, 0.6961], ["Bi", "4c", 0.4391, 0.25, 0.9842], ["P", "4a", 0, 0, 0]], "relaxed_in": "r²SCAN+rVV10", "starting_structure": "a calculated one from the Open Quantum Materials Database"}, "values": {"refractive_index_at_long_wavelengths": 3.04, "electronic_permittivity": 9.25, "refractive_index_at_589_nm": 4.07, "refractive_index_at_589_nm_by_polarisation": {"along a": 4.04, "along b": 4.06, "along c": 4.12}, "birefringence_at_long_wavelengths": 0.083, "birefringence_at_589_nm": 0.082, "abbe_number": null, "onset_of_direct_absorption_at_1_per_μm_eV": 1.3, "onset_above_band_gap_eV": 0.13, "onset_of_direct_absorption_at_10_per_μm_eV": 1.91, "direct_absorption_at_589_nm_per_μm": 22, "efficiency_of_an_ideal_solar_cell_0.5_μm_thick_by_direct_absorption_percent": 29.7}, "ground_state": {"method": "r²SCAN+rVV10", "program": "dft", "energy_above_hull_meV_per_atom": 0, "magnetic_order": "none"}, "notes_on_the_results": {"notes": ["Every transition is moved up by 0.04 eV, which without the coupling would make the least direct gap 1.45 eV, as in HSE06. The coupling narrows r²SCAN's least direct gap by 0.29 eV, to 1.12 eV, which the shift makes 1.16 eV. It narrows r²SCAN's band gap by 0.29 eV, and the same change turns the 1.45 eV in HSE06 into 1.16 eV.", "Some polarisation reaches 1 per μm at 1.24 eV, and at 1.40 eV all of them do, a spread of 0.15 eV. By axis, it is first reached at 1.24 eV along a, 1.40 eV along b and 1.31 eV along c.", "Up to 8 eV, the mean ε₂, smoothed, has a peak of 12 at 2.5 eV.", "Light of 589 nm lies above the direct gap, so the index there is the real part of a complex one, which we haven't tested and which can change fast with the wavelength. The mean index doesn't rise from 656 nm to 486, where it is 3.88 and 3.46, so it has no Abbe number.", "Sunlight (AM1.5G) offers 41.8 mA/cm² above the band gap of 1.16 eV, of which a film 500 nm thick on a mirror, with no reflection at its front, absorbs 37.3. With only the radiative loss of a perfect absorber with that gap, a film's efficiency would be 29.7%.", "Without the coupling, by the same functional and shift, absorption would reach 1 per μm at 1.58 eV, which is 0.13 eV above its band gap of 1.45 eV; the spread between polarisations would be 0.11 eV; at 589 nm the absorption would be 10 per μm and the index 4.02; a film's efficiency would be 28.7%."]}, "run_times": {"this_property": ["r²SCAN single point, 2 runs (20 atoms): 18 s (3×3×3 k-mesh) and 34 s (72 k-points) on 4 vCPUs (AMD EPYC).", "r²SCAN single point with band energies (20 atoms, 3×3×3 k-mesh, bands at 42 k-points): 20 s on 16 vCPUs (AMD EPYC).", "r²SCAN single point with band energies (20 atoms, 3×3×3 k-mesh, bands at 4 k-points): 20 s on 4 vCPUs (AMD EPYC).", "HSE06 single point with band energies (20 atoms, 24 k-points, bands at 3 k-points): 57 s on 32 vCPUs (AMD EPYC).", "r²SCAN+SOC single point with band energies (20 atoms, 3×3×3 k-mesh, with a search for the band edges over many further k-points): 37 s on 16 vCPUs (AMD EPYC).", "r²SCAN+SOC single point with independent-particle optics (20 atoms, 24 k-points, 648-point k-mesh for the optics, 336 empty bands): 65 min on 32 vCPUs (AMD EPYC).", "r²SCAN single point with independent-particle optics (20 atoms, 24 k-points, 648-point k-mesh for the optics, 168 empty bands): 5.3 min on 16 vCPUs (AMD EPYC).", "r²SCAN single point with independent-particle optics (20 atoms, 36 k-points, 168 empty bands): 18 min on 4 vCPUs (AMD EPYC).", "Together these used 38 vCPU-hours."]}}